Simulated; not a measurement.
{"formula": "B4C", "space_group": "R-3m", "property": "refractive index and optical absorption", "method": {"name": "r²SCAN by independent particles, moved to HSE06's gap, without excitons, local fields, phonons or spin–orbit coupling", "program": "dft", "known_error": "In our tests on 54 crystals with direct gaps over 1.2 eV, it missed the refractive index measured below the gap by 3% on average, while Abbe numbers were about a quarter too high, and absorption near the edge was often only half the measured."}, "notes": ["The onsets share the error of HSE06's gap. In our tests on 150 semiconductors to which it gave 1 to 4 eV, HSE06 missed the measured gap by 0.3 eV on average, and was up to about 1 eV too narrow in ionic ones.", "Coordinates of k are in the reciprocal axes of the conventional cell.", "The remaining notes are on the crystal's structure and ground state.", "A real form can lie above another if it is made at high pressure or temperature. DFT can also misrank two forms, as r²SCAN puts rutile above anatase, and hcp Co above bcc.", "The gap in r²SCAN is typically 20 to 30% too narrow, by our tests."], "values": {"refractive_index_at_long_wavelengths": 2.74, "electronic_permittivity": 7.5, "refractive_index_at_589_nm": 2.9, "refractive_index_at_589_nm_by_polarisation": {"across c": 2.78, "along c": 3.13}, "birefringence_at_long_wavelengths": 0.306, "birefringence_at_589_nm": 0.353, "abbe_number": null, "onset_of_direct_absorption_at_1_per_μm_eV": 2.74, "onset_above_band_gap_eV": 0.21, "onset_of_direct_absorption_at_10_per_μm_eV": 3.46, "direct_absorption_at_589_nm_per_μm": 0, "efficiency_of_an_ideal_solar_cell_0.5_μm_thick_by_direct_absorption_percent": 8.0}, "measured": ["Measured: refractive index 3.231 (trigonal, at 589 nm).", "Measured: refractive index 3.19 (at 18500 nm)."], "structure": {"cell": {"a": 5.632, "c": 12.076}, "sites": [["B", "18h", 0.1079, 0.8921, 0.3861], ["B", "18h", 0.166, 0.834, 0.1404], ["C", "3a", 0, 0, 0], ["C", "6c", 0, 0, 0.1098]], "relaxed_in": "r²SCAN", "starting_structure": "a calculated one from the Alexandria database"}, "ground_state": {"method": "r²SCAN", "program": "dft", "energy_above_hull_meV_per_atom": 78, "magnetic_order": "none"}, "notes_on_the_results": {"notes": ["Every transition is moved up by 0.72 eV, which makes the least direct gap 2.55 eV, as in HSE06. The band gap in HSE06 is 2.53 eV, and without phonons nothing is absorbed between the two.", "The transition across r²SCAN's least direct gap, at the zone-boundary point k = (0.5, 0, 0.5), is forbidden or nearly so: its Kane energy 2|p|²/m is under 0.01 eV. No transition at that point up to 3.0 eV higher has a mean Kane energy of 1 eV.", "The polarisations' onsets lie close together: their spread, from where one reaches 1 per μm to where all do, is 0.08 eV.", "Up to 10 eV, the mean ε₂, smoothed, has peaks of 7.0 at 4.6 eV and 11 at 8.1 eV.", "The mean index rises by 0.1629 from 656 to 486 nm, for an Abbe number of 11.7, which doesn't count, since the crystal absorbs at or near those wavelengths.", "Sunlight (AM1.5G) offers 5.8 mA/cm² above the band gap of 2.53 eV, of which a film 500 nm thick on a mirror, with no reflection at its front, absorbs 3.9. With only the radiative loss of a perfect absorber with that gap, a film's efficiency would be 8.0%.", "The remaining notes are on the crystal's structure and ground state.", "The crystal lies 78 meV per atom above another structure of this formula, one from the Materials Project in space group Cm."]}, "run_times": {"this_property": ["HSE06 single point with band energies (15 atoms, 80 k-points, bands at 5 k-points): 10 s on 16 vCPUs (AMD EPYC).", "r²SCAN single point with independent-particle optics, 2 runs (15 atoms, 175 k-points): 5 s (1 k-point for the optics, 20 empty bands) and 3.1 min (32 empty bands) on 4 vCPUs (AMD EPYC).", "Together these used 16 vCPU-minutes."]}}